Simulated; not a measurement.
{"formula": "C20H22O6", "space_group": "C2", "property": "spin–orbit splittings at the band edges", "method": {"name": "r²SCAN with spin–orbit coupling", "program": "dft", "known_error": "In our tests on 11 semiconductors with no atom heavier than tellurium, r²SCAN's split-off energies were typically 5% under the measured ones (in Carrier and Wei, arXiv:cond-mat/0403409), while its gaps are usually too narrow, and its spin splittings have had only one test against measurement (Sakano et al., arXiv:1205.3005)."}, "notes": ["The bands, and so the gap, were made self-consistent with spin–orbit coupling, with no atom moved.", "Coordinates of k are in the reciprocal axes of the conventional cell.", "The remaining notes are on the crystal's structure and ground state.", "In a crystal of molecules, the gap in r²SCAN+rVV10 was typically 35 to 45% narrower than by G₀W₀ in our tests."], "values": {"r²SCAN_gap_without_the_coupling_eV": 4.31, "r²SCAN_gap_with_the_coupling_eV": 4.31, "valence_top_at": "near k = (1, 0.44, −0.5)", "conduction_bottom_at": "zone-boundary point k = (1, 0, 0)", "valence_spin_splitting_meV": 4, "conduction_spin_splitting_meV": 0, "conduction_spin_splitting_coefficient_α_eV_Å": "under 0.05"}, "structure": {"cell": {"a": 17.05, "b": 4.805, "c": 9.806, "beta": 93.78}, "sites": [["C", "4c", 0.0062, 0, 0.4243], ["C", "4c", 0.058, 0.0857, 0.8116], ["C", "4c", 0.0636, 0.268, 0.2581], ["C", "4c", 0.0713, 0.9972, 0.6651], ["C", "4c", 0.1222, 0.4942, 0.2365], ["C", "4c", 0.1348, 0.5839, 0.1044], ["C", "4c", 0.1668, 0.6061, 0.3474], ["C", "4c", 0.1923, 0.7825, 0.0842], ["C", "4c", 0.2236, 0.8061, 0.3267], ["C", "4c", 0.237, 0.893, 0.1951], ["H", "4c", 0.0298, 0.9146, 0.8647], ["H", "4c", 0.0397, 0.8124, 0.4016], ["H", "4c", 0.0696, 0.601, 0.7065], ["H", "4c", 0.0847, 0.069, 0.2183], ["H", "4c", 0.1139, 0.1351, 0.8667], ["H", "4c", 0.0989, 0.5006, 0.0184], ["H", "4c", 0.1131, 0.1388, 0.6216], ["H", "4c", 0.1548, 0.5425, 0.4497], ["H", "4c", 0.2025, 0.8528, -0.0181], ["H", "4c", 0.2185, 0.5494, 0.8191], ["H", "4c", 0.2431, 0.3966, 0.5865], ["O", "4c", 0.0096, 0.3289, 0.8151], ["O", "4c", 0.052, 0.2411, 0.3971], ["O", "4c", 0.1061, 0.7291, 0.6666]], "relaxed_in": "r²SCAN+rVV10", "starting_structure": "a measured one from the Crystallography Open Database"}, "ground_state": {"method": "r²SCAN+rVV10", "program": "dft", "energy_above_hull_meV_per_atom": 214, "magnetic_order": "none"}, "notes_on_the_results": {"notes": ["Without the coupling, neither edge is a threefold level that lies clear of the other bands, so no split-off energy is given.", "Spins at the valence edge: the band's two branches lie 3.9 meV apart. The edge lies 0.198 Å⁻¹ from the zone-boundary point k = (0.5, 0.5, −0.5), where time reversal makes them meet, and 9.8 meV higher than the band there. That is more than the splitting, so the edge has been moved by something else, and no linear coefficient describes it.", "Spins at the conduction edge: the band's two branches lie within 1 meV of each other. Near the zone-boundary point k = (1, 0, 0) they have no splitting that is linear in k, or one with a coefficient under 0.05 eV Å.", "The remaining notes are on the crystal's structure and ground state.", "Its volume ends 6% smaller than in the measured structure from which it began. The calculation leaves out thermal and zero-point expansion."]}, "run_times": {"this_property": ["r²SCAN single point (48 atoms, 24 k-points): 14 s on 4 vCPUs (AMD EPYC).", "r²SCAN single point (48 atoms, 108 k-points): 14 s on 16 vCPUs (AMD EPYC).", "r²SCAN single point with band energies, 2 runs (48 atoms, 24 k-points): 15 s (bands at 35 k-points) and 20 s (bands at 64 k-points) on 16 vCPUs (AMD EPYC).", "r²SCAN+SOC single point with band energies (48 atoms, 24 k-points, with a search for the band edges over many further k-points): 3.0 min on 16 vCPUs (Intel Xeon).", "Together these used 61 vCPU-minutes."]}}